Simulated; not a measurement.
{"material": "amorphous Ga₄₂Ge₃₀W₂₀In₈ oxide", "nominal_atomic_percent": {"Ga": 14.24, "Ge": 10.17, "In": 2.71, "O": 66.1, "W": 6.78}, "how_its_cells_were_made": "The learned potential PET-MAD-S 1.6 cooled 6 melts of about 102 atoms (starting temperature 3200 to 3600 K) at 70 to 79 K/ps, with its pressure corrected to DFT's, to 45% of their starting temperature, and then to 300 K in a few ps. VASP, in r²SCAN+rVV10 without spin, then relaxed each glass's atoms and volume at 0 K. Springs kept the hot anions from pairing. So fast a quench leaves more disorder than a real glass has, and the composition may really crystallise or unmix.", "cell": "Number 5 of 5. One cell's values scatter about the glass's.", "atoms_in_the_cell": {"Ga": 14, "Ge": 11, "In": 2, "O": 67, "W": 7}, "structure": {"method": "A learned potential's quench, last relaxed in r²SCAN+rVV10 by our DFT code.", "cubic_cell_side_angstrom": 11.384, "positions_angstrom": {"Ga": [[0.76, 0.44, 7.73], [2.4, 5.64, 6.51], [7.11, 2.89, 9.93], [11.18, 5.76, 4.33], [4.63, 4.25, 5.77], [6.63, 10.1, 5.59], [6.33, 4.27, 0.82], [4.82, 1.54, 0.94], [3.68, 10.07, 8.74], [1.96, 3.22, 0.61], [3.96, 2.77, 3.23], [1.17, 9.59, 11.17], [7.36, 9.41, 11.29], [2.37, 8.86, 2.81]], "Ge": [[7.82, 3.77, 5.51], [6.33, 0.38, 7.73], [10.57, 8.84, 4.24], [8.81, 4.73, 2.75], [9.18, 5.74, 7.26], [7.32, 7.19, 1.95], [9.53, 10.41, 6.91], [2.43, 0.83, 10.44], [8.06, 9.95, 2.7], [4.13, 9.9, 0.31], [9.78, 8.92, 9.49]], "In": [[6.45, 1.4, 4.33], [8.54, 5.84, 10.58]], "O": [[6.18, 2.45, 0.15], [1.43, 11.37, 0.17], [3.55, 4.85, 3.95], [5.0, 4.16, 2.12], [11.01, 9.8, 10.3], [11.13, 2.41, 4.98], [3.43, 10.02, 1.85], [10.35, 7.26, 4.91], [10.05, 7.18, 9.78], [1.03, 8.25, 8.41], [7.37, 10.86, 4.07], [0.86, 6.56, 2.98], [9.67, 9.24, 2.76], [3.02, 9.32, 10.39], [3.21, 2.33, 1.55], [5.7, 6.47, 4.13], [10.57, 6.02, 0.86], [3.49, 9.09, 7.23], [2.99, 3.89, 6.45], [2.57, 2.55, 10.38], [0.22, 1.66, 9.29], [6.66, 1.88, 8.49], [5.59, 9.11, 11.37], [8.96, 2.62, 10.28], [7.73, 10.68, 7.05], [10.84, 6.22, 7.46], [9.72, 10.03, 5.23], [8.21, 9.58, 9.74], [5.6, 0.2, 6.08], [8.52, 5.02, 8.67], [2.36, 0.05, 8.83], [4.36, 6.09, 6.37], [6.72, 4.66, 10.42], [9.86, 8.93, 7.73], [7.67, 3.78, 3.73], [5.92, 6.23, 1.45], [0.94, 4.81, 5.45], [11.12, 4.5, 9.69], [8.22, 4.51, 1.11], [5.96, 8.49, 5.87], [6.85, 8.65, 2.76], [1.96, 5.7, 8.3], [5.37, 10.73, 8.75], [10.43, 4.49, 3.24], [7.99, 7.6, 0.37], [0.11, 2.8, 0.51], [1.18, 10.37, 6.5], [5.23, 1.28, 2.69], [3.32, 9.38, 4.5], [5.02, 2.82, 4.75], [6.44, 4.73, 6.23], [1.58, 1.8, 6.85], [7.7, 2.08, 5.81], [1.93, 4.99, 1.02], [3.42, 7.26, 2.5], [1.21, 8.42, 1.26], [8.4, 6.42, 3.05], [7.98, 6.83, 6.55], [5.96, 7.12, 8.29], [0.92, 9.19, 4.06], [9.31, 4.55, 5.96], [10.34, 0.37, 7.55], [2.32, 2.33, 4.06], [4.13, 0.28, 11.11], [7.86, 10.68, 1.16], [1.17, 6.86, 10.68], [1.85, 7.31, 5.86]], "W": [[2.27, 9.06, 5.89], [0.82, 6.45, 1.17], [10.75, 2.87, 10.25], [4.57, 5.94, 2.93], [0.58, 6.67, 8.92], [6.11, 6.84, 6.63], [1.32, 2.88, 5.43]]}}, "density": {"method": "The volume that VASP's r²SCAN+rVV10 gave after the learned potential's quench.", "known_error": "It was 4% from the measured density (root mean square) in 45 oxide glasses and dense films.", "g_per_cm3": 4.91}, "thermal_conductivity": {"method": "Calculated by the harmonic theory of Allen and Feldman, in r²SCAN+rVV10 without spin, by our plane-wave PAW DFT code. That relaxed the cell's atoms again at its volume, to 0.003 eV/Å, and found its force constants by perturbation theory, at 500 eV and Γ. They were interpolated to 4×4×4 wavevectors, with the long-ranged forces of the Born charges. A mode's diffusivity sums its couplings to the others by the heat flux, and we gave that sum's delta function a Gaussian's standard deviation of 1.1 meV, which is four spacings of the lower half of the modes. The modes have Bose–Einstein statistics, and the structure is frozen at every temperature. Anharmonicity, the long free paths of sound waves, any electrons' heat and a film's interfaces are left out.", "known_error": "It usually reads low, and it failed its check on films. For about 55 bulk oxide glasses at room temperature, it gave a median 0.8 of the measured value, and 0.65 to 1.1 for eight in ten. About a quarter of those were measured as diffusivities, which we multiplied by our own heat capacities. For 19 oxide and nitride films the median was 0.8 too, but that range was 0.5 to 1.6, and it predicted the changes between one laboratory's films no better than assuming none. In–Zn and In–Ga–Zn oxides read 0.45 to 0.75, and no oxide of Hf or Zr could be checked. Other temperatures are nearly unchecked, and the cold values can be much lower still, as Si₃N₄'s was at 100 K.", "at_300_k_w_per_m_k": 0.527, "along_x_y_and_z_at_300_k_w_per_m_k": [0.518, 0.488, 0.576], "by_temperature_w_per_m_k": {"100 K": 0.323, "150 K": 0.408, "200 K": 0.462, "250 K": 0.5, "300 K": 0.527, "400 K": 0.563, "500 K": 0.585, "600 K": 0.598}}, "dielectric_response": {"method": "Perturbation theory in r²SCAN+rVV10 by our DFT code, on a shifted 2×2×2 mesh, with the ions' part from the harmonic modes at Γ. One soft mode can dominate that part in a cell.", "known_error": "These weren't themselves checked against measurements. In 356 oxide cells both constants were a median 2% above those of a method in VASP, whose static constant erred by about 25% against measured oxides. That one was 1.6 to 1.8 times too high for five of nine films with much La or Zr, and only 0.4 to 0.6 of the four highest measured constants, those of Nb₂O₅, SrTa₂O₆, LaLuO₃ and a bismuth borate.", "electronic_dielectric_constant": 3.17, "static_dielectric_constant": 8.88, "mean_born_charges_e": {"Ga": 3.11, "Ge": 3.31, "In": 3.28, "O": -1.79, "W": 4.75}}, "notes_on_the_results": {"remarks": ["One melt gave no relaxation. The relaxation stalled."]}, "run_times": ["r²SCAN+rVV10 relaxation, perturbation theory with a field and Allen–Feldman sums in our DFT code (101 atoms): 729 s on 16 vCPUs (AMD EPYC)."]}